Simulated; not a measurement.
{"property": "hyperfine couplings of a paramagnetic defect, as ESR and ENDOR would see them", "host": "α-Al₂O₃", "formula": "Al2O3", "defect": "Ga on a site of Al next to a vacancy of Al", "symbol": "Ga_Al–v_Al", "charge": 0, "spin_S": "3/2", "method": "Every coupling is calculated by DFT, and not measured, in the plane-wave PAW program VASP 6.6.1 (a patched build), with the tensors as in Szász, Hornos, Marsman and Gali (Phys. Rev. B 88, 075202). Each is under its method's name: the screened hybrid HSE06; DD-PBE0, an unscreened hybrid with a share of 1/ε∞ = 0.322 of exact exchange (with ε∞ from r²SCAN in our DFT code); the meta-GGA r²SCAN; or the GGA PBEsol. With less exact exchange a trapped carrier tends to spread further. The cell has 190 sites, on r²SCAN's lattice from our DFT code, with the Γ point alone, a cutoff of 405 eV and the PAW files Al_GW, Ga_d_GW and O. The starting structure and the spin came from an earlier search over sites, shapes and spins, in r²SCAN and HSE06 in our DFT code. HSE06 relaxed it at that spin, aiming at forces under 0.05 eV/Å. Each method was then made self-consistent at that one structure and spin, from HSE06's orbitals. The contact term includes VASP's perturbative term for the core's polarisation at O, which VASP finds with a GGA's potential in every method. It leaves out the frozen core's polarisation at Al and Ga. No zero-field splitting is given, since this method can't give one for spins on heavier atoms or on separate anions. The calculation is scalar-relativistic, with no spin–orbit coupling, and so has no g shift and no orbital term. It has no vibrations either. Nuclear spins, moments and abundances are from EasySpin's table, after Stone (IAEA INDC(NDS)-0658 and 0650).", "lab_check": "For nuclei other than transition-metal guests' own, the method passed its check against 73 measured couplings of 45 centres: HSE06's median error in a coupling's size was 7%, with 65 within 30%. DD-PBE0's was 7%, r²SCAN's 10% and PBEsol's 19%. HSE06's median error in 16 measured quadrupole couplings' sizes was 8%, and 58 of 71 centres had the point group of their source's model. Signs weren't checked, and many of the measured values were read from abstracts or from others' tables. Another 8 measured centres have no finished calculation.", "known_error": "In tests in HSE06 on a few centres, the largest coupling of the atom with the most spin changed by up to 7% in a cell twice as large (5 centres, in SiC, AlN, Si₃N₄ and HfO₂), by up to 3% with a higher cutoff and finer grids (9 centres), and by under 1% when relaxed further (10). In the first two of those tests, weaker couplings changed by up to 11% and 6%. All of those were at the Γ point. For five more centres in smaller cells of InGaZnO₄, In₂O₃ and ZnO, three of them at a mean-value point, the higher cutoff and finer grids changed none by over 4%. In narrower gaps the spin reaches further, and the errors are larger: for Se⁺ in Si, in PBEsol, 512 sites on a mesh changed the nearest Si's coupling by about 20%, and a weaker one by over a factor of two. Each PAW file was tested on a few small radicals or free ions, against all-electron X2C in PySCF in the same functional, with the coupling's operator by our own code. Each isotope below has VASP's error in a for the worst test with s-like spin, and for the worst with pure p or d spin, whose a comes from polarisation alone, where there was such a test. Those errors are percentages of the all-electron HSE06 value, and a positive one lies on the side away from zero. With p or d spin, much of r²SCAN's and PBEsol's difference from HSE06 in a is this error in the core's treatment, so b and the atoms' spins compare the functionals more fairly. The field gradients weren't tested in that way. Quadrupole couplings of B, Zn, Ga, Ge and In may be somewhat off. Searching 61 defects again, with three times the random moves, found a lower state at 7 of their 183 stable charges (4%).", "definitions": "Couplings are for H = S·A·I, with the state's whole spin S, and include the sign of the isotope's magnetic moment. The isotropic part a is the contact term. The axial part b is half of the dipolar principal value of largest size, so an axial tensor has a + 2b along its axis and a − b across it. At g = 2, 28.0 MHz splits a line by 1 mT. Vzz is the electric field gradient's principal value of largest size, and η is |Vxx − Vyy|/|Vzz|. In the methods other than HSE06, b and Vzz are from the principal values whose axes lie nearest to HSE06's. An atom's spin is the net spin, in electrons, of all the space that is nearer to it than to any other atom, so a vacancy's is shared among its neighbours. The parts by angular momentum are those within its PAW sphere, which misses much of a diffuse orbital and can take in some of a neighbour's. Places are in Å from the defect's middle. They and the axes are in the Cartesian frame of the primitive cell below. A small v is a vacancy.", "notes": ["The search's lowest state has opposed spins, whose couplings one determinant can't give, so the state with those spins parallel is given by our choice.", "Another state, with Sz = 1/2, was relaxed too, and in HSE06 lies 0.05 eV below this one, which is too close to tell which is the ground state. That one has opposed spins, and so is a mixture of spin states, whose own energies usually lie further apart.", "The quadrupole coupling of Al may be somewhat too small, through its PAW file."], "structure_in_HSE06": {"in_words": "One Ga lies on a 6-fold site of Al, with 6 O at 1.87 to 2.06 Å. A 6-fold site of Al is empty, 3.58 Å from the Ga.", "atoms_as_element_x_y_z_spin": ["Ga -0.01 -1.39 -1.13 -0.01", "O -0.76 -2.91 -1.90 0.00", "O -0.95 0.08 -1.85 0.01", "O 1.73 -1.25 -1.91 0.01", "O 0.87 -0.27 0.32 0.79", "O 0.75 -2.61 0.32 0.14", "O -1.48 -1.34 0.32 0.00", "O 1.05 2.95 0.27 0.78", "O -1.88 1.51 0.27 0.78", "O -0.75 2.73 2.55 0.03", "O 1.55 1.36 2.54 0.04", "O -0.78 0.06 2.55 0.03", "Al 0.01 1.38 3.58 0.00"]}, "spin_on_all_atoms_by_element": {"HSE06": {"Al": -0.04, "Ga": -0.01, "O": 3.04}, "DD-PBE0": {"Al": -0.04, "Ga": -0.01, "O": 3.05}, "r²SCAN": {"Al": -0.04, "Ga": -0.01, "O": 3.04}, "PBEsol": {"Al": -0.01, "Ga": 0.0, "O": 3.01}}, "isotopes": {"⁶⁹Ga": {"I": "3/2", "γ/2π_MHz/T": 10.248, "Q_barn": 0.171, "natural_abundance_percent": 60.108, "tests_on_radicals": {"with s-like spin": {"all_electron_a_in_HSE06_MHz": 1783, "VASP's_error_percent": {"HSE06": -1, "r²SCAN": -3, "PBEsol": 0}}, "with pure p spin": {"all_electron_a_in_HSE06_MHz": -310, "VASP's_error_percent": {"HSE06": 22, "r²SCAN": 31, "PBEsol": 5}}, "VASP's_error_in_b_in_HSE06_percent": -2}}, "¹⁷O": {"I": "5/2", "γ/2π_MHz/T": -5.774, "Q_barn": -0.0256, "natural_abundance_percent": 0.038, "tests_on_radicals": {"with s-like spin": {"all_electron_a_in_HSE06_MHz": -275, "VASP's_error_percent": {"HSE06": 3, "r²SCAN": 15, "PBEsol": 6}}, "with pure p spin": {"all_electron_a_in_HSE06_MHz": -58.8, "VASP's_error_percent": {"HSE06": 5, "r²SCAN": 69, "PBEsol": 19}}, "VASP's_error_in_b_in_HSE06_percent": 2}}, "²⁷Al": {"I": "5/2", "γ/2π_MHz/T": 11.103, "Q_barn": 0.1466, "natural_abundance_percent": 100.0, "tests_on_radicals": {"with s-like spin": {"all_electron_a_in_HSE06_MHz": 640, "VASP's_error_percent": {"HSE06": -1, "r²SCAN": -5, "PBEsol": 0}}, "with pure p spin": {"all_electron_a_in_HSE06_MHz": -118, "VASP's_error_percent": {"HSE06": 4, "r²SCAN": 11, "PBEsol": -4}}, "VASP's_error_in_b_in_HSE06_percent": 0}}}, "about_the_shells": "No symmetry was imposed on the runs. The approximate point group has those of the crystal's operations that keep the nearby atoms within 0.07 Å (0.2 Å in a flexible network, if its bonds match), and the main spins and their couplings within 15%, in HSE06 or on a mesh if one was run. Spins and tensors are averaged over it, since the supercell and its k-point often have less symmetry than the defect. Where they split like nuclei by more than that, the group found is too low. A shell is the nuclei of one element that lie about as far from the defect's middle and whose principal values match within about 5% of the largest, by symmetry or by chance. Its values are their mean, and its place, neighbours and axis are those of one of them. Only the defect's own atoms, those with the most spin and the most strongly coupled are given, and none that lies nearly as close to the defect's image in the next cell. The values are for one frozen structure, whose spin can be gathered on fewer atoms than ESR finds. A real centre that hops or tunnels between like distortions shows their average, and one on another of the host's sites may differ.", "approximate_point_group": "C1", "shells": [{"nucleus": "⁶⁹Ga", "count": 1, "role": "the defect's own", "place_Å": "-0.01 -1.39 -1.13", "from_the_nearest_atom_with_the_most_spin_Å": 2.03, "neighbours": "6 O at 1.87 to 2.06 Å", "spin_on_each_atom": {"HSE06": -0.006, "DD-PBE0": -0.007, "r²SCAN": -0.005, "PBEsol": -0.002}, "spin_in_its_sphere_in_HSE06": {"s": -0.005, "p": -0.007, "d": 0.003}, "isotropic_a_MHz": {"HSE06": -29.9, "DD-PBE0": -29.8, "r²SCAN": -29.0, "PBEsol": -23.3}, "axial_b_MHz": {"HSE06": 0.84, "DD-PBE0": 0.82, "r²SCAN": 0.78, "PBEsol": 0.67}, "principal_values_in_HSE06_MHz": [-31.3, -30.1, -28.2], "axis_of_b_in_HSE06": "0.12 0.94 0.32", "quadrupole_coupling_eQVzz/h_MHz": {"HSE06": 13.7, "DD-PBE0": 14.1, "r²SCAN": 13.1, "PBEsol": 12.8}, "η_in_HSE06": 0.26}, {"nucleus": "¹⁷O", "count": 1, "place_Å": "1.05 2.95 0.27", "from_the_nearest_atom_with_the_most_spin_Å": 3.23, "neighbours": "3 Al at 1.87 to 1.94 Å", "spin_on_each_atom": {"HSE06": 0.783, "DD-PBE0": 0.819, "r²SCAN": 0.702, "PBEsol": 0.595}, "spin_in_its_sphere_in_HSE06": {"s": 0.012, "p": 0.64}, "isotropic_a_MHz": {"HSE06": -16.3, "DD-PBE0": -18.2, "r²SCAN": -30.0, "PBEsol": -8.79}, "core's_part_of_a_in_HSE06_MHz": 34.0, "axial_b_MHz": {"HSE06": -40.6, "DD-PBE0": -42.3, "r²SCAN": -36.8, "PBEsol": -30.4}, "principal_values_in_HSE06_MHz": [-97.5, 24.4, 24.3], "axis_of_b_in_HSE06": "0.62 0.78 -0.01", "quadrupole_coupling_eQVzz/h_MHz": {"HSE06": -13.1, "DD-PBE0": -13.9, "r²SCAN": -11.4, "PBEsol": -8.78}, "η_in_HSE06": 0.22}, {"nucleus": "¹⁷O", "count": 1, "role": "the one with the most spin in HSE06", "place_Å": "0.87 -0.27 0.32", "neighbours": "2 Al at 1.87 to 1.93 Å and 1 Ga at 2.03 Å", "spin_on_each_atom": {"HSE06": 0.786, "DD-PBE0": 0.825, "r²SCAN": 0.699, "PBEsol": 0.593}, "spin_in_its_sphere_in_HSE06": {"s": 0.012, "p": 0.642}, "isotropic_a_MHz": {"HSE06": -16.0, "DD-PBE0": -18.0, "r²SCAN": -29.5, "PBEsol": -8.68}, "core's_part_of_a_in_HSE06_MHz": 34.1, "axial_b_MHz": {"HSE06": -40.5, "DD-PBE0": -42.3, "r²SCAN": -36.4, "PBEsol": -29.7}, "principal_values_in_HSE06_MHz": [-96.9, 24.8, 24.2], "axis_of_b_in_HSE06": "-0.29 0.95 0.11", "quadrupole_coupling_eQVzz/h_MHz": {"HSE06": -13.2, "DD-PBE0": -14.0, "r²SCAN": -11.4, "PBEsol": -8.64}, "η_in_HSE06": 0.21}, {"nucleus": "¹⁷O", "count": 1, "place_Å": "-1.88 1.51 0.27", "from_the_nearest_atom_with_the_most_spin_Å": 3.28, "neighbours": "3 Al at 1.86 to 1.93 Å", "spin_on_each_atom": {"HSE06": 0.777, "DD-PBE0": 0.814, "r²SCAN": 0.696, "PBEsol": 0.589}, "spin_in_its_sphere_in_HSE06": {"s": 0.012, "p": 0.636}, "isotropic_a_MHz": {"HSE06": -16.1, "DD-PBE0": -18.0, "r²SCAN": -29.6, "PBEsol": -8.65}, "core's_part_of_a_in_HSE06_MHz": 33.8, "axial_b_MHz": {"HSE06": -40.4, "DD-PBE0": -42.1, "r²SCAN": -36.6, "PBEsol": -30.2}, "principal_values_in_HSE06_MHz": [-96.9, 24.4, 24.3], "axis_of_b_in_HSE06": "0.99 -0.17 0.01", "quadrupole_coupling_eQVzz/h_MHz": {"HSE06": -13.0, "DD-PBE0": -13.8, "r²SCAN": -11.3, "PBEsol": -8.7}, "η_in_HSE06": 0.22}, {"nucleus": "¹⁷O", "count": 1, "place_Å": "-3.81 2.73 0.29", "from_the_nearest_atom_with_the_most_spin_Å": 5.56, "neighbours": "4 Al at 1.86 to 2.07 Å", "spin_on_each_atom": {"HSE06": 0.148, "DD-PBE0": 0.136, "r²SCAN": 0.152, "PBEsol": 0.157}, "spin_in_its_sphere_in_HSE06": {"s": 0.006, "p": 0.13}, "isotropic_a_MHz": {"HSE06": -11.9, "DD-PBE0": -12.8, "r²SCAN": -13.2, "PBEsol": -8.27}, "core's_part_of_a_in_HSE06_MHz": 7.05, "axial_b_MHz": {"HSE06": -8.63, "DD-PBE0": -8.01, "r²SCAN": -8.74, "PBEsol": -8.59}, "principal_values_in_HSE06_MHz": [-29.2, -3.34, -3.26], "axis_of_b_in_HSE06": "0.83 -0.55 -0.11", "quadrupole_coupling_eQVzz/h_MHz": {"HSE06": 3.5, "DD-PBE0": 3.4, "r²SCAN": 3.37, "PBEsol": 3.31}, "η_in_HSE06": 0.75}, {"nucleus": "¹⁷O", "count": 1, "place_Å": "3.08 4.02 0.29", "from_the_nearest_atom_with_the_most_spin_Å": 4.82, "neighbours": "4 Al at 1.86 to 2.07 Å", "spin_on_each_atom": {"HSE06": 0.141, "DD-PBE0": 0.129, "r²SCAN": 0.145, "PBEsol": 0.151}, "spin_in_its_sphere_in_HSE06": {"s": 0.005, "p": 0.124}, "isotropic_a_MHz": {"HSE06": -11.3, "DD-PBE0": -12.1, "r²SCAN": -12.6, "PBEsol": -7.88}, "core's_part_of_a_in_HSE06_MHz": 6.71, "axial_b_MHz": {"HSE06": -8.22, "DD-PBE0": -7.62, "r²SCAN": -8.37, "PBEsol": -8.27}, "principal_values_in_HSE06_MHz": [-27.8, -3.14, -3.06], "axis_of_b_in_HSE06": "0.89 0.44 0.11", "quadrupole_coupling_eQVzz/h_MHz": {"HSE06": 3.42, "DD-PBE0": 3.32, "r²SCAN": 3.31, "PBEsol": 3.25}, "η_in_HSE06": 0.73}, {"nucleus": "¹⁷O", "count": 1, "place_Å": "0.75 -2.61 0.32", "from_the_nearest_atom_with_the_most_spin_Å": 2.34, "neighbours": "3 Al at 1.85 to 2.06 Å and 1 Ga at 2.05 Å", "spin_on_each_atom": {"HSE06": 0.139, "DD-PBE0": 0.125, "r²SCAN": 0.145, "PBEsol": 0.154}, "spin_in_its_sphere_in_HSE06": {"s": 0.005, "p": 0.122}, "isotropic_a_MHz": {"HSE06": -10.6, "DD-PBE0": -11.3, "r²SCAN": -11.9, "PBEsol": -7.57}, "core's_part_of_a_in_HSE06_MHz": 6.63, "axial_b_MHz": {"HSE06": -8.06, "DD-PBE0": -7.42, "r²SCAN": -8.3, "PBEsol": -8.35}, "principal_values_in_HSE06_MHz": [-26.7, -2.55, -2.45], "axis_of_b_in_HSE06": "0.05 0.98 -0.21", "quadrupole_coupling_eQVzz/h_MHz": {"HSE06": 3.41, "DD-PBE0": 3.31, "r²SCAN": 3.29, "PBEsol": 3.27}, "η_in_HSE06": 0.62}, {"nucleus": "²⁷Al", "count": 2, "place_Å": "-2.39 2.79 -1.08", "from_the_nearest_atom_with_the_most_spin_Å": 4.69, "neighbours": "6 O at 1.82 to 1.98 Å", "spin_on_each_atom": {"HSE06": -0.006, "DD-PBE0": -0.007, "r²SCAN": -0.005, "PBEsol": -0.003}, "spin_in_its_sphere_in_HSE06": {"s": -0.003, "p": -0.004}, "isotropic_a_MHz": {"HSE06": -8.29, "DD-PBE0": -8.51, "r²SCAN": -7.2, "PBEsol": -6.25}, "axial_b_MHz": {"HSE06": 0.48, "DD-PBE0": 0.51, "r²SCAN": 0.41, "PBEsol": 0.34}, "principal_values_in_HSE06_MHz": [-8.86, -8.69, -7.32], "axis_of_b_in_HSE06": "0.62 -0.58 0.53", "quadrupole_coupling_eQVzz/h_MHz": {"HSE06": 3.18, "DD-PBE0": 3.19, "r²SCAN": 3.13, "PBEsol": 3.3}, "η_in_HSE06": 0.71}], "agreement_between_methods": {"about": "Each is against HSE06. The overlap is 1 − Σ|s − s′|/Σ(|s| + |s′|) over all atoms, and is 1 where their spins are the same. The counts and the mean are over the shells above that have a principal value of 5 MHz or more in HSE06, and the mean is of the changes' sizes, in the principal value whose axis lies nearest to that of HSE06's largest.", "DD-PBE0": {"overlap_of_the_atoms'_spins": 0.96, "shells_with_the_same_sign_of_a": "8 of 8", "same_strongest_shell": true, "mean_change_in_the_largest_principal_value_percent": 3}, "r²SCAN": {"overlap_of_the_atoms'_spins": 0.92, "shells_with_the_same_sign_of_a": "8 of 8", "same_strongest_shell": true, "mean_change_in_the_largest_principal_value_percent": 7}, "PBEsol": {"overlap_of_the_atoms'_spins": 0.82, "shells_with_the_same_sign_of_a": "8 of 8", "same_strongest_shell": true, "mean_change_in_the_largest_principal_value_percent": 21}}, "host_crystal": {"space_group": "R-3c", "primitive_cell_Å": ["-4.7596 0.0000 0.0000", "2.3798 -4.1219 0.0000", "-2.3798 1.3740 4.3321"], "supercell_matrix": [[-2, -3, -1], [0, 2, -1], [3, 0, -1]], "nearest_image_Å": 12.7}, "run_times": ["a rough start in PBEsol or PBEsol+U, an HSE06 relaxation, and the couplings in HSE06 and then in the three other methods, in VASP (189 atoms): 3,538 s on 16 vCPUs (Intel Xeon).", "a rough start in PBEsol or PBEsol+U and an HSE06 relaxation of the other state, in VASP (189 atoms): 2,102 s on 16 vCPUs (Intel Xeon)."]}